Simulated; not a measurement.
{"formula": "Sr2CoZrO6", "space_group": "Fm-3m", "property": "band gap", "method": {"name": "HSE06, without phonons or spin–orbit coupling", "program": "dft", "known_error": "In our tests on 44 magnetic insulators of 3d metals, HSE06 missed the measured gap, mostly an edge of absorption, by 0.7 eV on average, and was usually too wide."}, "notes": ["Whether the gap is direct is judged in the zone of the magnetic cell, which is twice as large as the crystal's primitive cell and folds its bands.", "The remaining notes are on the crystal's structure and ground state.", "r²SCAN+U can choose the wrong magnetic order, or give one to a crystal that really has none."], "structure": {"cell": {"a": 7.863}, "sites": [["Sr", "8c", 0.25, 0.25, 0.25], ["Co", "4a", 0, 0, 0], ["Zr", "4b", 0.5, 0.5, 0.5], ["O", "24e", 0.2381, 0, 0]], "relaxed_in": "r²SCAN+U (U = 2.3 eV on Co)", "starting_structure": "a calculated one from the Alexandria database"}, "values": {"band_gap_eV": 2.35, "gap_type": "direct", "least_direct_gap_eV": 2.35, "sizes_of_the_largest_moments_within_atomic_spheres_μB": {"Co": 0.98}}, "ground_state": {"method": "r²SCAN+U", "program": "dft", "energy_above_hull_meV_per_atom": 33, "band_gap_eV": 1.35, "magnetic_order": "antiferromagnetic"}, "run_times": {"this_property": ["HSE06 single point with band energies (20 atoms, 30 k-points, bands at 4 k-points, spin-polarised): 83 s on 16 vCPUs (AMD EPYC)."]}}